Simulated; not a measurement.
{"formula": "C14H19NO2", "space_group": "P2_1", "property": "refractive index and optical absorption", "method": {"name": "r²SCAN+rVV10 by independent particles, moved to HSE06's gap, without excitons, local fields, phonons or spin–orbit coupling", "program": "dft", "known_error": "In our tests on three crystals of molecules or rare-gas atoms the refractive index was 6 to 9% too high, partly because their relaxed cells are denser than the measured ones."}, "notes": ["Local fields, which are strong in a molecule or a molecular ion, would lower the index most along its bonds, and can halve the birefringence, though they hardly changed a carbonate's.", "The onsets rest on HSE06's gap, which is too narrow in such crystals, and leave out excitons, which lower a real edge and so take back much of that error, or reverse it. In our two tests, that gap lay 0.3 and 0.4 eV above the measured edge of absorption.", "Coordinates of k are in the reciprocal axes of the conventional cell.", "The remaining notes are on the crystal's structure and ground state.", "In a crystal of molecules, the gap in r²SCAN+rVV10 was typically 35 to 45% narrower than by G₀W₀ in our tests."], "values": {"refractive_index_at_long_wavelengths": 1.69, "electronic_permittivity": 2.85, "refractive_index_at_589_nm": 1.72, "refractive_index_at_589_nm_by_polarisation": {"at 47° from a": 1.58, "along b": 1.75, "at 27° from c": 1.84}, "birefringence_at_long_wavelengths": 0.228, "birefringence_at_589_nm": 0.26, "abbe_number": 26, "onset_of_direct_absorption_at_1_per_μm_eV": 4.54, "onset_above_band_gap_eV": 0.04, "onset_of_direct_absorption_at_10_per_μm_eV": 4.81, "direct_absorption_at_589_nm_per_μm": 0, "efficiency_of_an_ideal_solar_cell_0.5_μm_thick_by_direct_absorption_percent": 0.0}, "structure": {"cell": {"a": 8.151, "b": 9.436, "c": 8.677, "beta": 110.59}, "sites": [["C", "2a", 0.023, 0, 0.4123], ["C", "2a", 0.0596, 0.5688, 0.4786], ["C", "2a", 0.1684, 0.6937, 0.2256], ["C", "2a", 0.2009, 0.2144, 0.1407], ["C", "2a", 0.2032, 0.6501, 0.5262], ["C", "2a", 0.2208, 0.0751, 0.0976], ["C", "2a", 0.249, 0.3244, 0.0588], ["C", "2a", 0.3018, 0.6883, 0.7029], ["C", "2a", 0.2834, 0.7063, 0.4059], ["C", "2a", 0.2886, 0.0467, 0.9749], ["C", "2a", 0.3164, 0.298, 0.9352], ["C", "2a", 0.3373, 0.1578, 0.8932], ["C", "2a", 0.4444, 0.2073, 0.6637], ["C", "2a", 0.4638, 0.6338, 0.4393], ["H", "2a", 0.0136, 0.8846, 0.4201], ["H", "2a", -0.0033, 0.5459, 0.3483], ["H", "2a", 0.0389, 0.5293, 0.7169], ["H", "2a", 0.0449, 0.7498, 0.2009], ["H", "2a", 0.1631, 0.025, 0.4513], ["H", "2a", 0.1491, 0.2374, 0.2374], ["H", "2a", 0.1367, 0.5837, 0.1896], ["H", "2a", 0.1844, -0.0123, 0.16], ["H", "2a", 0.2168, 0.6938, 0.7757], ["H", "2a", 0.2353, 0.4331, 0.0922], ["H", "2a", 0.2335, 0.7384, 0.1458], ["H", "2a", 0.367, 0.7906, 0.7104], ["H", "2a", 0.3143, 0.8184, 0.4351], ["H", "2a", 0.3055, 0.9379, 0.9422], ["H", "2a", 0.3518, 0.3839, 0.871], ["H", "2a", 0.4052, 0.6112, 0.7624], ["H", "2a", 0.4272, 0.435, 0.4906], ["H", "2a", 0.4419, 0.0195, 0.7657], ["H", "2a", 0.4542, 0.1517, 0.4314], ["O", "2a", 0.4104, 0.3351, 0.6476], ["O", "2a", 0.4481, 0.4882, 0.4013], ["N", "2a", 0.4099, 0.1224, 0.774]], "relaxed_in": "r²SCAN+rVV10", "starting_structure": "a measured one from the Crystallography Open Database"}, "ground_state": {"method": "r²SCAN+rVV10", "program": "dft", "energy_above_hull_meV_per_atom": 137, "magnetic_order": "none"}, "notes_on_the_results": {"notes": ["Every transition is moved up by 0.88 eV, which makes the least direct gap 4.53 eV, as in HSE06. The band gap in HSE06 is 4.50 eV, and without phonons nothing is absorbed between the two.", "The transition across r²SCAN+rVV10's least direct gap, at the zone-boundary point k = (0.5, 0, −0.5), is weak: its Kane energy 2|p|²/m is 0.35 eV, as a mean over polarisations. That is summed over the 2 transitions within about 0.03 eV of the lowest. The first transition at that point whose mean Kane energy is 1 eV or more lies 0.43 eV higher.", "The polarisations' onsets lie close together: their spread, from where one reaches 1 per μm to where all do, is 0.05 eV.", "Up to 12 eV, the mean ε₂, smoothed by 0.1 eV, has peaks of 3.6 at 5.2 eV, 3.0 at 6.1 eV and 1.1 at 7.5 eV.", "The remaining notes are on the crystal's structure and ground state.", "Its volume ends 6% smaller than in the measured structure from which it began. The calculation leaves out thermal and zero-point expansion."]}, "run_times": {"this_property": ["HSE06 single point with band energies (72 atoms, 8 k-points, bands at 4 k-points): 73 s on 16 vCPUs (Intel Xeon).", "r²SCAN+rVV10 single point with independent-particle optics (72 atoms, 36 k-points, 253 bands, k·p interpolation between the k-points): 76 s on 16 vCPUs (Intel Xeon).", "r²SCAN+rVV10 single point with independent-particle optics (72 atoms, 36 k-points, 1 k-point for the optics, 104 empty bands): 34 s on 16 vCPUs (AMD EPYC).", "Together these used 49 vCPU-minutes."]}}